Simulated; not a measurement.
{"formula": "GdNiAl", "space_group": "P-62m", "property": "plasma frequency and Fermi velocity", "method": {"name": "r²SCAN", "program": "The DFT code and BoltzTraP2 26.3.1", "known_error": "In our tests on 28 metals, its plasma frequencies missed the measured ones by 13% in the median and were mostly too high, most of all in the magnets Fe and FeSn, at 1.7 and 2.6 times the measured."}, "notes": ["BoltzTraP2 interpolated the bands from 288 irreducible k-points. The sums over the Fermi surface are at 300 K, without spin–orbit coupling. The plasma frequency is Drude's, unscreened. All electrons are taken to have one mean free path λ, which isn't calculated. Correlations that make electrons heavier are left out.", "These are the figures of the magnetic order that is given, and can change much with that order.", "The remaining notes are on the crystal's structure and ground state.", "A real form can lie above another if it is made at high pressure or temperature. DFT can also misrank two forms, as r²SCAN puts rutile above anatase, and hcp Co above bcc.", "r²SCAN can choose the wrong magnetic order in a metal."], "caution": "The crystal's structure or ground state is in some doubt; see the notes after the results.", "structure": {"cell": {"a": 6.891, "c": 4.003}, "sites": [["Gd", "3f", 0.4174, 0, 0], ["Ni", "1a", 0, 0, 0], ["Ni", "2d", "1/3", "2/3", 0.5], ["Al", "3g", 0.7692, 0, 0.5]], "relaxed_in": "r²SCAN", "starting_structure": "a calculated one from the Materials Project"}, "values": {"plasma_frequency_eV": 3.22, "rms_fermi_velocity_1e5_m_per_s": 3.41, "resistivity_times_mean_free_path_1e-16_ohm_m2": 17.5, "lowest_plasma_frequency_eV": 2.44, "highest_plasma_frequency_eV": 4.39, "resistivity_times_mean_free_path_along_best_axis_1e-16_ohm_m2": 9.66, "resistivity_times_mean_free_path_along_worst_axis_1e-16_ohm_m2": 29.4, "spin_polarisation_of_current_percent": 10}, "ground_state": {"method": "r²SCAN", "program": "dft", "energy_above_hull_meV_per_atom": 6, "magnetic_order": "ferromagnetic", "kind_of_order_is_decided_in_this_method": false}, "notes_on_the_results": {"notes": ["The plasma frequency is 2.44 eV in the ab plane and 4.39 along c, with a root mean square of 3.22.", "The resistivity times λ is 29.4 × 10⁻¹⁶ Ω m² in the ab plane and 9.66 along c, with a harmonic mean of 17.5.", "The mean plasma frequency is 2.39 eV for the majority spin and 2.16 eV for the minority spin, which add in squares. In these sums the two spins have 0.32 and 0.30 states per eV and atom, with root-mean-square velocities of 3.52 and 3.29 × 10⁵ m/s. With one relaxation time, the current's spin polarisation is 10%, in favour of the majority spin.", "The remaining notes are on the crystal's structure and ground state.", "The crystal lies 6 meV per atom above another structure of this formula, one built by analogy with a form of LaNiAl, in space group Pnma.", "The magnetic order is undecided, since the lowest states are too close to rank with confidence."]}, "run_times": {"this_property": ["r²SCAN single point with band energies, 5 runs (9 atoms, 768 k-points, spin-polarised): from 23 s (bands at 56 k-points) to 46 s (bands at 320 k-points) on 16 vCPUs (AMD EPYC), summing to 2.9 min.", "BoltzTraP2, band interpolation and Boltzmann transport, 3 runs (9 atoms, 12 bands): from 5 s (56 irreducible k-points) to 6 s (288 irreducible k-points) on 4 vCPUs (AMD EPYC), summing to 17 s.", "Together these used 48 vCPU-minutes."]}}